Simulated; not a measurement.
{"formula": "Y2ZnO4", "space_group": "C2/m", "property": "orbital make-up of the electronic states", "method": {"name": "r²SCAN, with Löwdin's projections of the states", "program": "our DFT code", "known_error": "In our tests on 61 crystals, our DFT code and VASP agreed within 0.05 eV on a centre and 1 point on a share nine times in ten, but another choice of orbitals often changes a share by 10 to 60% of itself, and typically moves a centre by 0.1 eV, or by 0.3 for an early metal's d and 0.7 for a metal's p."}, "notes": ["Our DFT code projects the states on free atoms' orbitals, made orthogonal by Löwdin's method, and our own script averages over energy, so counts and shares are approximate.", "A shell's centre is the mean energy of the middle 80% of its filled states, over all its element's atoms, and its marks are the means around their 10% and 90% points. Its count includes its share of the bonds, so a formally empty shell has one too.", "What a shell has below the lowest energy that is counted, as in the 2s bands of N, O and F, is left out, so its count can be short.", "In our tests against measurement (in arXiv:1505.05245 and arXiv:2007.11150), r²SCAN put the d states of Zn and Cd 1.6 to 3.2 eV too high.", "Energies are from the valence-band top, and states are counted down to −12 eV, or −17 for Zn 3d. A shell may have gaps between its marks, so its centre is a mean and needn't be a level. Weight in a distant band can pull a mark far out, and the centre too.", "The shares of the highest filled and the lowest empty state are means over any states that are degenerate with them. Those within 0.3 eV can differ, since a flatter band nearby can outweigh that state.", "The d shell of Y is wide enough to take in part of the neighbours' states, so its weight in the filled states can be too high.", "The remaining notes are on the crystal's structure and ground state.", "The gap in r²SCAN is typically 20 to 30% too narrow, by our tests."], "caution": "Some of these results are doubtful; see the notes after them.", "values": {"filled_shells": {"Y 4d": {"electrons_per_atom": 1.2, "centre_eV": -2.45, "lower_mark_eV": -4.1, "upper_mark_eV": -1.0}, "Zn 3d": {"electrons_per_atom": 9.9, "centre_eV": -5.08, "lower_mark_eV": -5.5, "upper_mark_eV": -3.1}, "O 2p": {"electrons_per_atom": 5.0, "centre_eV": -1.81, "lower_mark_eV": -3.9, "upper_mark_eV": -0.5}}, "shares_within_0.3_eV_of_the_valence_band_top_percent": {"O 2p": 88, "Zn 3d": 6, "Y 4d": 3, "the rest": 3}, "shares_within_0.3_eV_of_the_conduction_band_bottom_percent": {"O 2p": 11, "Y 4d": 5, "Zn 3d": 3, "the rest": 81}, "shares_of_the_highest_filled_state_percent": {"O 2p": 88, "Zn 3d": 6, "Y 4d": 3, "the rest": 3}, "shares_of_the_lowest_empty_state_percent": {"O 2p": 9, "Y 4d": 5, "Zn 3d": 3, "the rest": 83}}, "structure": {"cell": {"a": 13.357, "b": 3.541, "c": 9.724, "beta": 121.08}, "sites": [["Y", "4i", 0.1132, 0, 0.4517], ["Y", "4i", 0.3433, 0, 0.1874], ["Zn", "4i", 0.349, 0, 0.7898], ["O", "4i", 0.0809, 0, 0.6544], ["O", "4i", 0.2548, 0, 0.3677], ["O", "4i", 0.298, 0, 0.9326], ["O", "4i", 0.4546, 0, 0.7211]], "relaxed_in": "r²SCAN", "starting_structure": "a guess, made by putting other elements into another crystal's structure, and relaxing or resizing it with learned potentials"}, "ground_state": {"method": "r²SCAN", "program": "our DFT code", "energy_above_hull_meV_per_atom": 63, "magnetic_order": "none"}, "notes_on_the_results": {"notes": ["The rest of the states lies in shells that aren't named, such as most elements' outer s, or in no orbital, as between the atoms. At the conduction-band bottom it is so large that the named shells are a poor description. Most metals' empty p shells aren't projected on, so their neighbours' counts and shares take in part of that weight."]}, "run_times": {"this_property": ["Our DFT code, r²SCAN single point with density of states (14 atoms, 8×8×8 k-mesh, 17×17×17 k-mesh for the density of states): 89 s on 16 vCPUs (AMD EPYC)."]}}